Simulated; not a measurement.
{"formula": "MnCoSi2", "space_group": "P4/mmm", "property": "magnetic ground state among collinear orders", "method": {"name": "r²SCAN", "program": "dft", "known_error": "On metals of V to Ni other than oxides and halides in our tests, it told rightly whether a magnet has a net moment or is an antiferromagnet in 82 of 96, made strong magnets' net moments 14% too large on average, and gave moments to 13 of 22 that have no magnetic order. Its competing phases and elements may have used any of our builds. Put on one zero, their energies agreed within 0.13 meV per atom in nine of ten, but about one magnetic run in fifty ended in another state."}, "notes": ["The moments are spins alone, and a site's is that within a sphere whose radius is about 0.4 of its atom's shortest bond.", "The polarisation is averaged over about 0.1 eV.", "Moments that are too large can reverse the polarisation's sign, as they do in iron.", "r²SCAN puts the magnetic metals Cr, Fe and Co too low in energy beside many of their compounds, so one that has been made can seem unstable, most of all where that element is among its competing phases.", "In our tests r²SCAN made most magnetic metals' net moments too large, a few by over half. A weak moment can be several times too large, and even a large one may not be real."], "caution": "Some of these results are doubtful; see the notes after them.", "structure": {"cell": {"a": 3.854, "c": 2.788}, "sites": [["Mn", "1a", 0, 0, 0], ["Co", "1c", 0.5, 0.5, 0], ["Si", "2e", 0, 0.5, 0.5]], "relaxed_in": "r²SCAN", "starting_structure": "a calculated one from the Alexandria database"}, "values": {"magnetic_order": "ferromagnetic", "kind_of_order_is_decided_in_this_method": false, "net_moment_μB_per_formula_unit": 0.14, "magnetisation_T": 0.038, "site_moments_μB": {"Mn": -0.12, "Co": 0.3}, "spin_polarisation_at_fermi_level_percent": 22, "list_of_orders": [{"order": "parallel spins", "energy_meV_per_magnetic_atom": 0}, {"order": "spins opposed in half of the Co–Co pairs at 3.85 Å", "energy_meV_per_magnetic_atom": 0.8}, {"order": "no moments", "energy_meV_per_magnetic_atom": 5.1}]}, "ground_state": {"method": "r²SCAN", "program": "dft", "energy_above_hull_meV_per_atom": 99}, "notes_on_the_results": {"notes": ["By their coarse meshes of k-points, the list's energies can be several meV off.", "Another structure of this formula, one from the Materials Project in space group P2_1, lies 47 meV per atom below the crystal.", "The magnetic order is undecided, since the lowest states are too close to rank with confidence. The values are for one of them. DFT often gives a metal weak moments that the real one lacks, so this one's may not be real.", "No state is clearly lower than this one, of those found from 17 collinear starts. The list's distances and energies, per Co, are from rougher runs with fewer k-points, on the structure relaxed from parallel spins. With the full k-points, and relaxed only where that promised a gain, the best other state lies 2.4 meV per Co higher."]}}